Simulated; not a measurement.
{"formula": "Mn3Fe", "space_group": "Immm", "property": "electric field gradients and quadrupole couplings", "method": {"name": "r²SCAN", "program": "dft", "known_error": "In our tests on 74 crystals, none a known magnet or with a U, 83 quadrupole couplings lay typically 10% from the measured ones, but small ones can be far off, and in four salts with nearly degenerate d orbitals Fe's Mössbauer splittings were mostly 1.6 to 3 times too large."}, "notes": ["The gradients are for atoms at rest. Vzz is the tensor's principal value of largest size. A coupling is the size of eQVzz/h, for the isotope's tabulated quadrupole moment Q (Stone, IAEA, INDC(NDS)-0833, 2021). A site's number counts its element's sites in the structure's order.", "The gradients are those of the magnetic state, whose order, uneven filling of the orbitals or slight distortion can give a site a gradient or an asymmetry that the structure's symmetry forbids. Where it makes a site's atoms differ, the largest is given. An NQR line leaves out the hyperfine field of that order, which would split it.", "The remaining notes are on the crystal's structure and ground state.", "r²SCAN puts the magnetic metals Cr, Fe and Co too low in energy beside many of their compounds, so one that has been made can seem unstable, most of all where that element is among its competing phases.", "A non-collinear magnetic order, of which none was calculated, may be lower.", "r²SCAN can give a metal moments that are too large, or that the real one lacks, and can choose the wrong order.", "r²SCAN's large moments on Mn made several metals' volumes over 5% too large in our tests."], "caution": "Some of these results are doubtful; see the notes after them.", "values": {"sites": {"Mn1": {"Vzz_1e21_V_per_m2": 3.2, "asymmetry": 0.99, "isotope": "55Mn", "quadrupole_coupling_size_MHz": 25.5, "highest_NQR_line_MHz": 6.75}, "Mn2": {"Vzz_1e21_V_per_m2": -1.7, "asymmetry": 0.32, "Vzz_axis": "along c", "isotope": "55Mn", "quadrupole_coupling_size_MHz": 13.6, "highest_NQR_line_MHz": 4.0}, "Fe": {"Vzz_1e21_V_per_m2": -1.99, "asymmetry": 0.38}}}, "structure": {"cell": {"a": 3.236, "b": 3.94, "c": 7.896}, "sites": [["Mn", "2a", 0, 0, 0], ["Mn", "4j", 0.5, 0, 0.2517], ["Fe", "2c", 0.5, 0.5, 0]], "relaxed_in": "r²SCAN", "starting_structure": "a calculated one from the Alexandria database"}, "ground_state": {"method": "r²SCAN", "program": "dft", "energy_above_hull_meV_per_atom": 47, "magnetic_order": "antiferromagnetic"}, "notes_on_the_results": {"notes": ["By Löwdin's projections, Mn1's d orbitals hold 5.75 electrons, and dxy + dx²−y² − (dxz + dyz)/2 − dz² is +0.10, with z along the axis of Vzz; Mn2's d orbitals hold 5.68 electrons, and dxy + dx²−y² − (dxz + dyz)/2 − dz² is −0.03, with z along the axis of Vzz. These counts move charge from anions to cations, so they compare only between sites with like neighbours, and to about 0.03 electron. A positive imbalance makes Vzz more positive, but uneven p orbitals, which aren't counted, often outweigh it.", "At Fe, a coarser mesh of k-points may change the gradient by up to a quarter, or by 0.04 × 10²¹ V/m² where it is small.", "Where the asymmetry is near 1, Vzz's sign and axis say little.", "The remaining notes are on the crystal's structure and ground state.", "The crystal's relaxation began in space group I4/mmm with 4 atoms in the primitive cell, and didn't keep that symmetry."]}, "run_times": {"this_property": ["r²SCAN single point with electric field gradients, 2 runs (8 atoms, spin-polarised): 38 s (1,848 k-points) and 56 s (3,780 k-points) on 16 vCPUs (AMD EPYC).", "r²SCAN single point (8 atoms, 1,944 k-points, spin-polarised): 35 s on 16 vCPUs (AMD EPYC).", "Together these used 34 vCPU-minutes."]}}